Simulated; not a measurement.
{"film": "amorphous In–Ga–Zn oxide (In:Ga:Zn = 1:3:2)", "defect": "none", "method": "Plane-wave PAW DFT in VASP 6.6.1, with the potentials In_d, Ga_d_GW, Zn, O and H, at 450 eV, in a periodic amorphous cell of about 72 metal atoms, made self-consistent at the one k-point (¼, ¼, ¼). Each run begins with a rough one in PBEsol, which in a charged cell gives a BRMIX warning, as it starts from neutral atoms. Every run is a single point at a structure that r²SCAN relaxed in our DFT code, in a cell that a learned potential had quenched. r²SCAN and LAK are meta-GGAs, and HSE06 is a screened hybrid. A shift is a core electron's binding energy, as XPS sees it, less its element's mean in the perfect cell. An initial-state shift has no hole, and is that of the depth of r²SCAN's 1s level, for the metals too. A shift with the hole comes from the cost in total energy of taking an electron from one atom's O 1s, In 3d, Ga 2p or Zn 2p shell and out of the cell, while the valence electrons relax, without spin, and the atoms and the other core electrons are held. That cost less the 1s level's depth is set against its mean over eight O, or two atoms of that metal, drawn at random from the perfect cell, and the difference is added to the initial-state shift. So a cell's drawn atoms of one element have the same mean shift in every method, and the methods' agreement on the metals is partly by construction. The crystals were relaxed in r²SCAN in VASP, and then run likewise. In, Ga and Zn count as bonded to O within 2.65, 2.35 and 2.5 Å, and to H within 2.45, 2.2 and 2.25, and H to O within 1.3.", "film's_making": "The film is modelled by 8 cubic, periodic and stoichiometric cells of 168 atoms, with no surface and no hydrogen of their own. A learned potential cooled each from a melt, at 10 K/ps from 1,900 to 700 K, at no pressure. r²SCAN relaxed the cells to zero pressure, though a cube keeps a shear stress of about 1 GPa, and aged them: it put a vacancy (neutral, and +2) or a proton at each O, or a hydride beside each metal atom, relaxed, undid that and relaxed again, and kept any form that was over 0.04 eV lower with no O–O or metal–metal bond. A wider search can still find lower ones. A sputtered or ALD film isn't made so, and its structure may differ.", "known_errors": "An initial-state shift can have the wrong sign beside a defect: in our first 450 or so defects, r²SCAN's hole added 0.4 to 1.0 eV at a hydroxyl, and took 0.3 to 1.0 eV from a metal with trapped electrons, 0.2 ± 0.1 from a hydride's metal and 0.1 ± 0.2 from an O beside a vacancy. Beside a charged defect that was alone, with no free carriers, the shifts would be roughly 0.2 eV higher for each positive charge and lower for each negative one, which can be 100% of them, and that isn't added. The few drawn atoms leave the zero of the shifts with a hole unsure by about 0.04 eV, or 8% of a shift of 0.5 eV. In five defects' cells, a cutoff of 600 eV or four k-points moved r²SCAN's shifts by at most 0.01 eV, or 2% of their mean size. Between gases, such shifts were within about 5% of those of PySCF with all electrons, though each metal had only two or three gases. No larger cell was tried, and no second code has repeated a film.", "lab_check": "Against hydroxyls' measured O 1s shifts in eight crystalline hydroxides and oxyhydroxides, r²SCAN's were 14% (0.16 eV) off on average, mostly too small, which passes our bar of 25%. LAK's and HSE06's were 12% off. In amorphous InGaZnO₄, ZnGa₂O₄ and ZnAl₂O₄, seven separations of O 1s from a metal's line, less the same in that metal's own oxide, were 92% (0.23 eV) off in r²SCAN, which misses that bar, though the sources themselves scatter by 0.1 to 0.3 eV. The shifts of metal–metal bonds in GaSe and InSe had the right sign and were 33% too small, but are too few for a test. No shift at a vacancy or a hydride was checked.", "series": "XPS shifts: perfect cells of amorphous In–Ga–Zn oxide (In:Ga:Zn = 1:3:2)", "cell": {"name": "cell 4", "atoms": "In12 Ga36 Zn24 O96", "side_Å": 12.92, "film's_density_g/cm³": 5.48}, "atoms": [{"line": "In 3d of atom 5", "neighbours": "O at 2.05, 2.05, 2.11, 2.24 and 2.35 Å; nearest metal Zn at 3.17 Å", "initial-state_shift_in_r²SCAN_eV": 0.07, "shift_with_the_hole_eV": {"r²SCAN": 0.08, "LAK": 0.09, "HSE06": 0.09}}, {"line": "In 3d of atom 8", "neighbours": "O at 2.09, 2.10, 2.11, 2.17 and 2.18 Å; nearest metal Zn at 2.89 Å", "initial-state_shift_in_r²SCAN_eV": -0.19, "shift_with_the_hole_eV": {"r²SCAN": -0.2, "LAK": -0.21, "HSE06": -0.21}}, {"line": "Ga 2p of atom 30", "neighbours": "O at 1.81, 1.84, 1.85 and 1.87 Å; nearest metal Zn at 2.99 Å", "initial-state_shift_in_r²SCAN_eV": -0.57, "shift_with_the_hole_eV": {"r²SCAN": -0.54, "LAK": -0.56, "HSE06": -0.56}}, {"line": "Ga 2p of atom 38", "neighbours": "O at 1.81, 1.83, 1.89 and 1.91 Å; nearest metal In at 3.03 Å", "initial-state_shift_in_r²SCAN_eV": -0.01, "shift_with_the_hole_eV": {"r²SCAN": -0.04, "LAK": -0.02, "HSE06": -0.02}}, {"line": "Zn 2p of atom 50", "neighbours": "O at 2.01, 2.02, 2.07, 2.13 and 2.25 Å; nearest metal Zn at 2.68 Å", "initial-state_shift_in_r²SCAN_eV": -0.14, "shift_with_the_hole_eV": {"r²SCAN": -0.2, "LAK": -0.19, "HSE06": -0.2}}, {"line": "Zn 2p of atom 66", "neighbours": "O at 2.00, 2.05, 2.06, 2.10 and 2.12 Å; nearest metal Ga at 2.96 Å", "initial-state_shift_in_r²SCAN_eV": -0.28, "shift_with_the_hole_eV": {"r²SCAN": -0.22, "LAK": -0.22, "HSE06": -0.21}}, {"line": "O 1s of atom 78", "neighbours_(and_how_many_O_each_metal_has)": "Ga at 1.83 Å (4 O), Ga at 1.89 Å (4 O), Zn at 2.01 Å (4 O)", "initial-state_shift_in_r²SCAN_eV": 0.15, "shift_with_the_hole_eV": {"r²SCAN": 0.15, "LAK": 0.15, "HSE06": 0.15}}, {"line": "O 1s of atom 103", "neighbours_(and_how_many_O_each_metal_has)": "Zn at 1.85 Å (4 O), Ga at 1.85 Å (4 O), Ga at 1.88 Å (4 O)", "initial-state_shift_in_r²SCAN_eV": 0.63, "shift_with_the_hole_eV": {"r²SCAN": 0.75, "LAK": 0.76, "HSE06": 0.76}}, {"line": "O 1s of atom 108", "neighbours_(and_how_many_O_each_metal_has)": "Ga at 1.88 Å (4 O), Ga at 1.91 Å (4 O), Ga at 1.96 Å (5 O)", "initial-state_shift_in_r²SCAN_eV": 0.1, "shift_with_the_hole_eV": {"r²SCAN": 0.1, "LAK": 0.12, "HSE06": 0.1}}, {"line": "O 1s of atom 109", "neighbours_(and_how_many_O_each_metal_has)": "Ga at 1.82 Å (5 O), Zn at 1.91 Å (4 O), Zn at 2.07 Å (5 O)", "initial-state_shift_in_r²SCAN_eV": -0.65, "shift_with_the_hole_eV": {"r²SCAN": -0.83, "LAK": -0.88, "HSE06": -0.88}}, {"line": "O 1s of atom 120", "neighbours_(and_how_many_O_each_metal_has)": "Ga at 1.81 Å (4 O), In at 2.11 Å (5 O), In at 2.24 Å (6 O)", "initial-state_shift_in_r²SCAN_eV": -0.42, "shift_with_the_hole_eV": {"r²SCAN": -0.67, "LAK": -0.65, "HSE06": -0.67}}, {"line": "O 1s of atom 133", "neighbours_(and_how_many_O_each_metal_has)": "Ga at 1.86 Å (4 O), Ga at 1.88 Å (4 O), Ga at 1.89 Å (4 O)", "initial-state_shift_in_r²SCAN_eV": 0.76, "shift_with_the_hole_eV": {"r²SCAN": 0.94, "LAK": 0.95, "HSE06": 0.97}}, {"line": "O 1s of atom 134", "neighbours_(and_how_many_O_each_metal_has)": "Ga at 1.81 Å (4 O), Zn at 1.93 Å (4 O), In at 2.09 Å (5 O)", "initial-state_shift_in_r²SCAN_eV": -0.18, "shift_with_the_hole_eV": {"r²SCAN": -0.23, "LAK": -0.23, "HSE06": -0.24}}, {"line": "O 1s of atom 157", "neighbours_(and_how_many_O_each_metal_has)": "Ga at 1.87 Å (4 O), Ga at 1.87 Å (4 O), Ga at 1.88 Å (4 O)", "initial-state_shift_in_r²SCAN_eV": 0.58, "shift_with_the_hole_eV": {"r²SCAN": 0.76, "LAK": 0.76, "HSE06": 0.79}}], "initial-state_shifts_of_all_its_atoms_in_r²SCAN_eV": {"In": {"atoms": 12, "standard_deviation": 0.29, "least": -0.41, "most": 0.63, "mean_by_neighbours,_where_three_or_more_have_them": {"the 7 with 5 O": 0.01, "the 5 with 6 O": -0.01}}, "Ga": {"atoms": 36, "standard_deviation": 0.24, "least": -0.57, "most": 0.7, "mean_by_neighbours,_where_three_or_more_have_them": {"the 30 with 4 O": 0.01, "the 6 with 5 O": -0.07}}, "Zn": {"atoms": 24, "standard_deviation": 0.26, "least": -0.38, "most": 0.48, "mean_by_neighbours,_where_three_or_more_have_them": {"the 20 with 4 O": 0.02, "the 4 with 5 O": -0.08}}, "O": {"atoms": 96, "standard_deviation": 0.38, "least": -0.7, "most": 0.98, "mean_by_neighbours,_where_three_or_more_have_them": {"the 22 with Ga2Zn": 0.13, "the 3 with Ga2Zn2": 0.37, "the 6 with Ga3": 0.48, "the 7 with GaZn2": -0.45, "the 5 with GaZn3": 0.21, "the 7 with In2Ga": -0.37, "the 15 with InGa2": 0.04, "the 6 with InGa2Zn": 0.06, "the 11 with InGaZn": -0.26, "the 5 with InGaZn2": 0.17, "the 3 with InZn3": -0.31}}}, "mean_binding_energy_of_O_1s_less_a_metal_line's,_less_the_same_in_its_crystalline_oxide_eV": {"In 3d, against In₂O₃": {"r²SCAN": 0.42, "LAK": 0.44, "HSE06": 0.41}, "Ga 2p, against β-Ga₂O₃": {"r²SCAN": -0.1, "LAK": -0.06, "HSE06": -0.07}, "Zn 2p, against ZnO": {"r²SCAN": -0.14, "LAK": -0.13, "HSE06": -0.09}}, "mean_seconds_for_one_hole_on_16_vCPUs,_with_the_last_two_starting_from_r²SCAN's_orbitals": {"the start in PBEsol": 316, "r²SCAN": 492, "LAK": 456, "HSE06": 3075}, "run_times": ["r²SCAN ground state, with core levels and field gradients, in VASP (168 atoms): 820 s on 16 vCPUs (Intel Xeon).", "single points with a core hole in r²SCAN, then LAK, then HSE06, in VASP, 14 runs (168 atoms): 2,856 to 9,510 s each on 16 vCPUs (AMD EPYC, Intel Xeon).", "LAK ground state, with core levels and field gradients, in VASP (168 atoms): 602 s on 16 vCPUs (Intel Xeon).", "HSE06 ground state, with core levels and field gradients, in VASP (168 atoms): 3,682 s on 16 vCPUs (Intel Xeon)."]}